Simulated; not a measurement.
{"formula": "Sc2Pt2In3Ge", "space_group": "Cm", "property": "relaxed structure and formation energy", "method": {"name": "r²SCAN", "program": "dft", "known_error": "On alloys and other crystals with few anions or none in our tests, it missed measured formation enthalpies by 0.05 eV per atom and volumes by 1.5% on average. Its competing phases and elements may have used any of our builds. Put on one zero, their energies agreed within 0.13 meV per atom in nine of ten, but about one magnetic run in fifty ended in another state."}, "notes": ["A learned potential took the relaxation's first steps, and DFT finished it. No distortion of lower symmetry was looked for, except any that an order of spins or orbitals brings, so the crystal may be unstable against one.", "The values with spin–orbit coupling rest on a further run, with no atom moved. All the others leave it out.", "The hull is built from a list of measured and predicted phases of these elements, in the same method. Most of those were relaxed by a learned potential and then loosely by DFT, which in a few left the potential's cell as it was.", "In our tests the cohesive energies of 22 transition metals missed by 0.4 eV per atom on average, and a compound carries its elements' errors in proportion.", "The states at the Fermi level are averaged over about 0.1 eV.", "A label such as Sc1 counts that element's sites, in the structure's order.", "The formation energy is relative to hcp Sc (ferromagnetic in r²SCAN, unlike the real metal; the moments lower that metal by about 40 meV per Sc atom), fcc Pt, tetragonal In and diamond Ge.", "Our list of phases has no other structure of this formula, so none was compared."], "values": {"formation_energy_eV_per_atom": -0.756, "energy_above_hull_meV_per_atom": 84, "cohesive_energy_eV_per_atom": 4.57, "band_gap_eV": 0.0, "states_at_fermi_level_per_eV_per_atom": 0.25, "unenhanced_sommerfeld_coefficient_mJ_per_K2_per_mol_of_atoms": 0.58, "density_g_per_cm3": 9.47, "volume_Å3_per_atom": 19.67, "magnetic_order": "none", "formation_energy_with_spin_orbit_eV_per_atom": -0.749, "band_gap_with_spin_orbit_eV": 0.0, "states_at_fermi_level_with_spin_orbit_per_eV_per_atom": 0.24, "dimensions_of_bonding": 3, "is_polar": true, "nearest_neighbours_Å": {"Pt–Ge": 2.54, "Pt–In": 2.71, "Sc–Pt": 2.83, "Sc–Ge": 2.92}, "neighbours": {"Sc1": "3 Pt (1 at 2.83 and 2 at 3.12 Å), 7 In at 3.01 to 3.36 Å and 1 Ge at 3.12 Å", "Sc2": "2 Ge at 2.92 Å, 4 Pt (1 at 2.96, 2 at 3.03 and 1 at 3.34 Å) and 8 In at 3.23 to 3.55 Å", "Pt1": "2 Ge at 2.56 Å, 4 In (1 at 2.72, 1 at 2.76 and 2 at 2.82 Å) and 4 Sc (1 at 2.83, 2 at 3.12 and 1 at 3.34 Å)", "Pt2": "1 Ge at 2.54 Å, 5 In (2 at 2.71, 1 at 2.72 and 2 at 2.79 Å) and 3 Sc (1 at 2.96 and 2 at 3.03 Å)", "In1": "3 Pt (1 at 2.76 and 2 at 2.79 Å), 4 In (1 at 2.87, 1 at 2.98 and 2 at 3.20 Å) and 5 Sc (2 at 3.12, 1 at 3.35 and 2 at 3.55 Å)", "In2": "3 Pt (2 at 2.71 and 1 at 2.72 Å), 1 Ge at 2.71 Å, 1 In at 2.98 Å and 5 Sc (2 at 3.01, 2 at 3.23 and 1 at 3.27 Å)", "In3": "3 Pt (1 at 2.72 and 2 at 2.82 Å), 3 In (1 at 2.87 and 2 at 3.20 Å), 1 Ge at 2.94 Å and 5 Sc (2 at 3.26, 2 at 3.35 and 1 at 3.36 Å)", "Ge": "3 Pt (1 at 2.54 and 2 at 2.56 Å), 2 In at 2.71 and 2.94 Å and 3 Sc (2 at 2.92 and 1 at 3.12 Å)"}, "shortest_distances_of_other_pairs_Å": {"Sc–Sc": 3.74}, "lowest_mixture_of_other_formulas": [{"formula": "PtIn2", "space_group": "Fm-3m", "share_of_atoms": 0.375, "formation_energy_eV_per_atom": -0.608, "structure_is_from": "the Materials Project"}, {"formula": "Sc3Pt2In3", "space_group": "P-62m", "share_of_atoms": 0.333, "formation_energy_eV_per_atom": -0.958, "structure_is_from": "OQMD"}, {"formula": "ScGe", "space_group": "Cmcm", "share_of_atoms": 0.167, "formation_energy_eV_per_atom": -0.895, "structure_is_from": "the Materials Project"}, {"formula": "ScPtGe", "space_group": "Pnma", "share_of_atoms": 0.125, "formation_energy_eV_per_atom": -1.149, "structure_is_from": "the Materials Project"}], "energy_above_that_mixture_meV_per_atom": 84}, "structure": {"cell": {"a": 10.158, "b": 4.31, "c": 7.192, "beta": 91.83}, "sites": [["Sc", "2a", 0, 0, 0], ["Sc", "2a", 0.1601, 0, 0.5395], ["Pt", "2a", 0.2774, 0, 0.9789], ["Pt", "2a", 0.8683, 0, 0.5213], ["In", "2a", 0.4363, 0, 0.2979], ["In", "2a", 0.4615, 0, 0.7118], ["In", "2a", 0.7094, 0, 0.2094], ["Ge", "2a", 0.7225, 0, 0.802]], "relaxed_in": "r²SCAN", "before_relaxation": {"source": "a calculated one from the Open Quantum Materials Database", "space_group": "Cm", "cell": {"a": 10.235, "b": 4.353, "c": 7.228, "beta": 92.01}, "sites": [["Sc", "2a", 0, 0, 0], ["Sc", "2a", 0.1601, 0, 0.5364], ["Pt", "2a", 0.2763, 0, 0.9777], ["Pt", "2a", 0.8719, 0, 0.5193], ["In", "2a", 0.4369, 0, 0.2952], ["In", "2a", 0.4619, 0, 0.7125], ["In", "2a", 0.7094, 0, 0.2085], ["Ge", "2a", 0.7235, 0, 0.7981]]}}, "notes_on_the_results": {"notes": ["No lower state came from starting with parallel spins."]}, "run_times": {"relaxation_and_ground_state": ["The learned potential PET-MAD, first guess at the structure, which DFT may not use (8 atoms): 13 s on 4 vCPUs (AMD EPYC).", "r²SCAN single point, 4 runs (8 atoms): from 17 s (225 k-points, light settings) to 34 s (225 k-points, spin-polarised, light settings) on 4 vCPUs (Intel Xeon), summing to 1.7 min.", "r²SCAN single point (8 atoms, 576 k-points): 14 s on 16 vCPUs (AMD EPYC).", "r²SCAN relaxation (8 atoms, 240 k-points, 6 steps): 19 s on 16 vCPUs (AMD EPYC).", "r²SCAN single point with band energies (8 atoms, 288 k-points, bands at 396 k-points): 17 s on 16 vCPUs (AMD EPYC).", "r²SCAN single point with density of states (8 atoms, 108 k-points, 864-point k-mesh for the density of states): 12 s on 16 vCPUs (AMD EPYC).", "r²SCAN+SOC single point with density of states (8 atoms, 108 k-points, 864-point k-mesh for the density of states): 41 s on 16 vCPUs (AMD EPYC).", "Together these used 35 vCPU-minutes."]}}